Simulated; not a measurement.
{"formula": "MnPtF6", "space_group": "R-3", "property": "Raman spectrum", "method": {"name": "harmonic modes at Γ, from force constants by displacements in r²SCAN+U, and Raman tensors by perturbation theory in PBEsol, with Placzek's formula for a powder's areas at 532 nm and 300 K, off resonance", "program": "The DFT code, with our own scripts for the modes, their symmetries and their areas", "known_error": "In our tests on 11 magnets with a gap, ten of them with a U, half of 62 measured Raman lines were met within 1.2%, and nine in ten within 3.8%."}, "notes": ["Strongest means of largest area. Widths aren't calculated, and a narrow line may stand taller.", "At third order the DFT code takes a magnet only in a GGA without a U, whose gap is usually far too narrow, and the response may then be several times too large. So the lines' areas, the permittivity and any longitudinal frequency are unsettled, and nothing that rests on them counts as a value.", "Only a few kinds of bond are examined in naming a mode's motion, so it may also stretch others.", "The magnetic order has less symmetry than the atoms, and the modes are averaged over its domains, so any splitting that it causes is left out.", "Scattering by magnons is left out.", "The values leave out spin–orbit coupling.", "The remaining notes are on the crystal's structure and ground state.", "In our tests on five chlorides and bromides, the gap in r²SCAN with a U was up to 1.5 eV too narrow. We have tested no fluoride, whose gap may be several eV too narrow.", "r²SCAN+U can choose the wrong magnetic order, or give one to a crystal that really has none."], "caution": "Some of these results are doubtful; see the notes after them.", "structure": {"cell": {"a": 5.083, "c": 14.201}, "sites": [["Mn", "3a", 0, 0, 0], ["Pt", "3b", 0, 0, 0.5], ["F", "18f", 0.0152, 0.3641, 0.2472]], "relaxed_in": "r²SCAN+U (U = 1.7 eV on Mn)", "starting_structure": "a measured one from the Crystallography Open Database"}, "values": {"lines_allowed_by_symmetry": 6, "strongest_line_cm-1": null, "strongest_line_percent_of_area": null, "strongest_line_efficiency_1e-9_per_cm_per_sr": null, "total_efficiency_1e-9_per_cm_per_sr": null, "lines": [{"frequency_cm-1": 124, "symmetry": "Eg", "area_percent_of_strongest": null, "kinetic_energy_and_motion": "F 100%"}, {"frequency_cm-1": 196, "symmetry": "Ag", "area_percent_of_strongest": null, "kinetic_energy_and_motion": "F 100%"}, {"frequency_cm-1": 222, "symmetry": "Ag", "area_percent_of_strongest": null, "kinetic_energy_and_motion": "F 100%"}, {"frequency_cm-1": 235, "symmetry": "Eg", "area_percent_of_strongest": null, "kinetic_energy_and_motion": "F 100%"}, {"frequency_cm-1": 561, "symmetry": "Eg", "area_percent_of_strongest": null, "kinetic_energy_and_motion": "F 100%; stretches Pt–F"}, {"frequency_cm-1": 567, "symmetry": "Ag", "area_percent_of_strongest": null, "kinetic_energy_and_motion": "F 100%; stretches Pt–F"}], "optical_modes_by_where_symmetry_allows_them": {"Raman": "3Ag + 3Eg", "infrared": "4Au + 4Eu"}, "mean_electronic_permittivity_in_PBEsol": null}, "ground_state": {"method": "r²SCAN+U", "program": "dft", "energy_above_hull_meV_per_atom": 0, "magnetic_order": "antiferromagnetic"}, "notes_on_the_results": {"notes": ["By the unsettled areas, the line of largest area, at 567 cm⁻¹ and of symmetry Ag, has an efficiency of 66625 × 10⁻⁹ per cm and steradian, and 44% of the area of all the lines. Together, they have 152036 × 10⁻⁹ per cm and steradian.", "In the vibration at 567 cm⁻¹, with the largest move of an atom taken as 0.1 Å, the first-order changes of length include +0.10 Å for Pt–F (1.95 Å long) and −0.08 Å for Mn–F (2.09 Å long).", "With a least direct gap of only 1.35 eV in PBEsol, the Raman strengths are rough, and in our test a gap of 1.2 eV gave ZnO the wrong strongest line. They grow fast as a gap narrows, so any error in the gap shows in them, and a laser of 2.33 eV that is near the real gap, or above it, gives other strengths, by resonance.", "A separate calculation of its harmonic spectrum, by frozen waves, found no imaginary mode at its own wavevectors."]}, "run_times": {"this_property": ["r²SCAN+U finite-difference Γ-point phonons with their ground state (16 atoms, 80 k-points, spin-polarised): 21 min on 16 vCPUs (AMD EPYC).", "PBEsol single point, 2 runs (16 atoms, 48 k-points, spin-polarised): 15 to 20 s each on 4 vCPUs.", "PBEsol single point (16 atoms, 192 k-points, spin-polarised): 18 s on 16 vCPUs (Intel Xeon).", "PBEsol DFPT Raman tensors and χ⁽²⁾ with their ground state (16 atoms, 60 k-points, 256-point k-mesh for the field's response in a reduced basis, spin-polarised): 82 min on 16 vCPUs (AMD EPYC).", "PBEsol single point with band energies, 3 runs (16 atoms, 192 k-points, spin-polarised): from 15 s (bands at 15 k-points) to 18 s (bands at 82 k-points) on 16 vCPUs (AMD EPYC), summing to 51 s.", "Together these used 28 vCPU-hours."]}}